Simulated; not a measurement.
{"formula": "MgHfO3", "space_group": "R-3", "property": "lattice thermal conductivity", "of": {"temperature_K": 300}, "method": {"name": "the phonons' Boltzmann equation with three-phonon, four-phonon and isotope scattering, and wave-like tunnelling between branches, on forces from r²SCAN", "program": "The DFT code, phono3py 4.13 and FourPhonon 1.3, with our own scripts for the force constants", "known_error": "In our test of r²SCAN near 300 K on 44 crystals that are bonded in three dimensions, it lay typically 13% above single crystals' measured values and 50% above polycrystals', and one in ten was off by a factor of 2."}, "notes": ["The crystal is taken as perfectly ordered, and any mixing of its elements on one kind of site, as in a solid solution, would usually lower the conductivity, and greatly if their masses differ widely.", "The conductivity is a mean over directions, for the perfect lattice as it is at 0 K, whether or not that survives to this temperature.", "The force constants were fitted to the forces in 142 randomly displaced supercells, with Born charges found by perturbation theory with r²SCAN.", "The strongest bonds set the cubic forces' share, which says little of a loosely held atom.", "The carriers' medians are weighted by the heat that each mode carries, and that of the free path needn't be the product of the other two. These medians follow whichever modes still carry the heat, so more scattering can raise them.", "Branches are counted from the lowest at each wavevector.", "The phonons' mesh has 1,089 wavevectors, and a listed mode's share of the heat is that of all its equivalent wavevectors together. The modes nearest Γ also stand for the longer waves that the mesh misses, so their shares, and those of the lowest frequencies, depend on the mesh.", "Tunnelling between branches is in the conductivity, and is left out of the shares of the heat and of the medians.", "Wavevectors q are in the reciprocal axes of the conventional cell.", "The values leave out spin–orbit coupling.", "The remaining notes are on the crystal's structure and ground state.", "The gap in r²SCAN is typically 20 to 30% too narrow, by our tests."], "caution": "The crystal's structure or ground state is in some doubt; see the notes after the results.", "values": {"conductivity_W_per_m_K": 9.0, "conductivity_by_axis_W_per_m_K": {"a": 9.1, "b": 9.1, "c": 8.9}, "isotopically_pure_conductivity_W_per_m_K": 9.1, "conductivity_in_100_nm_grains_W_per_m_K": 4.8, "conductivity_by_axis_within_one_100_nm_grain_W_per_m_K": {"a": 5.0, "b": 5.0, "c": 4.4}, "frequency_below_which_heat_is_carried_in_100_nm_grains_cm-1": {"50%": 81, "90%": 273}, "percent_of_heat_by_the_lowest_three_branches_in_100_nm_grains": 71, "lattice_thermal_diffusivity_mm2_per_s": 3.3, "isochoric_heat_capacity_MJ_per_m3_K": 2.76, "heat_carriers": {"median_free_path_nm": 80, "median_speed_km_per_s": 3.1, "median_lifetime_ps": 21, "percent_of_heat_capacity_that_carries_half_the_heat": 0.49}, "frequency_below_which_heat_is_carried_cm-1": {"50%": 57, "90%": 174}, "percent_of_heat_by_frequency_cm-1": {"0 to 50": 44, "50 to 100": 37, "100 to 150": 7, "150 to 200": 5, "200 to 250": 2, "250 to 300": 2, "over 300": 4}, "percent_of_heat_by_branch": {"1": 13, "2": 46, "3": 25, "4": 4, "5": 4, "6": 2, "7 to 30": 7}, "modes_that_carry_the_most_heat": [{"branch": 3, "at": "q = (1/11, 0, 0)", "equivalent_wavevectors": 6, "frequency_cm-1": 42, "speed_km_per_s": 6.2, "lifetime_ps": 61, "percent_of_heat": 8.5}, {"branch": 2, "at": "q = (1/11, 0, 1/3)", "equivalent_wavevectors": 6, "frequency_cm-1": 37, "speed_km_per_s": 3.5, "lifetime_ps": 150, "percent_of_heat": 6.9}, {"branch": 2, "at": "q = (1/11, 0, 0)", "equivalent_wavevectors": 6, "frequency_cm-1": 24, "speed_km_per_s": 3.6, "lifetime_ps": 140, "percent_of_heat": 6.6}, {"branch": 2, "at": "q = (0, 1/11, 1/3)", "equivalent_wavevectors": 6, "frequency_cm-1": 37, "speed_km_per_s": 3.5, "lifetime_ps": 110, "percent_of_heat": 4.8}, {"branch": 3, "at": "q = (0, 0, 1/3)", "equivalent_wavevectors": 2, "frequency_cm-1": 44, "speed_km_per_s": 5.4, "lifetime_ps": 78, "percent_of_heat": 3.9}, {"branch": 2, "at": "q = (2/11, −1/11, 1/3)", "equivalent_wavevectors": 6, "frequency_cm-1": 49, "speed_km_per_s": 3.3, "lifetime_ps": 61, "percent_of_heat": 2.0}, {"branch": 3, "at": "q = (1/11, 0, 1/3)", "equivalent_wavevectors": 6, "frequency_cm-1": 59, "speed_km_per_s": 5.4, "lifetime_ps": 17, "percent_of_heat": 1.8}, {"branch": 3, "at": "q = (0, 1/11, 1/3)", "equivalent_wavevectors": 6, "frequency_cm-1": 57, "speed_km_per_s": 5.2, "lifetime_ps": 15, "percent_of_heat": 1.6}], "heat_capacity_weighted_anharmonic_linewidth_percent_of_frequency": 1.7, "cubic_forces_at_classical_thermal_displacements_percent_of_harmonic": 14, "four_phonon_percent_of_heat_carrying_phonons_scattering": 4, "tunnelling_percent_of_conductivity": 3}, "structure": {"cell": {"a": 5.303, "c": 14.121}, "sites": [["Mg", "6c", 0, 0, 0.145], ["Hf", "6c", 0, 0, 0.3564], ["O", "18f", 0.0057, 0.3028, 0.2513]], "relaxed_in": "r²SCAN", "starting_structure": "a calculated one from the Alexandria database"}, "ground_state": {"method": "r²SCAN", "program": "dft", "energy_above_hull_meV_per_atom": 56, "magnetic_order": "none"}, "notes_on_the_results": {"notes": ["The conductivity would be 5% higher without four-phonon scattering, and unchanged in the relaxation-time approximation.", "Our own correction for the longest sound waves, which phono3py's mesh samples poorly, gives 15% of the conductivity.", "The grains' walls are taken to scatter every phonon. The conductivity in grains includes 0.31 W/(m K) of tunnelling, which was calculated again with the walls' scattering added to the modes' widths. The values by axis within one grain include tunnelling.", "Tunnelling isn't calculated again for the mean values without four-phonon scattering and with one isotope of each element, but is held at 0.31 W/(m K).", "By the fitted force constants, the lowest optical mode at Γ is 131 cm⁻¹, moving the atoms mostly along c, with 97% of its kinetic energy on Hf; and the lowest mode of the waves that double the cell, at q = (0, 1/2, 1), is 78 cm⁻¹, moving the atoms mostly perpendicular to c, with 92% of its kinetic energy on Hf. A mode can be low because its atoms are heavy, so these shares needn't show which atom is held most loosely.", "A separate calculation of its harmonic spectrum, by frozen waves, found no imaginary mode at its own wavevectors.", "The remaining notes are on the crystal's structure and ground state.", "Another structure of this formula, one from Alexandria in space group R3c, lies 24 meV per atom below the crystal."]}, "run_times": {"this_property": ["Drawing of randomly displaced supercells: 1 s on 4 vCPUs (AMD EPYC).", "r²SCAN single point, 144 runs: from 11 s (30 atoms, 9 k-points) to 37 s (40 atoms, 12 k-points) on 4 vCPUs, summing to 51 min.", "r²SCAN single point, 2 runs (50 atoms, 12 k-points): 13 s each on 16 vCPUs (AMD EPYC).", "r²SCAN DFPT permittivity and Born charges with their ground state (10 atoms, 98 k-points, further k-points of its own for the field's response): 9 s on 16 vCPUs (AMD EPYC).", "phono3py and FourPhonon, phonon Boltzmann transport with three-phonon scattering and randomly sampled four-phonon processes, after a fit of force constants to given forces (10 atoms, 1,089 three-phonon q-points): 4.7 min on 16 vCPUs (AMD EPYC).", "Together these used 4.8 vCPU-hours."]}}